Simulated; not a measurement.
{"formula": "Fe5IrPt2", "space_group": "I4/mmm", "property": "orbital make-up of the electronic states", "method": {"name": "r²SCAN, with Löwdin's projections of the states", "program": "our DFT code", "known_error": "In our tests on 61 crystals, our DFT code and VASP agreed within 0.05 eV on a centre and 1 point on a share nine times in ten, but another choice of orbitals often changes a share by 10 to 60% of itself, and typically moves a centre by 0.1 eV, or by 0.3 for an early metal's d and 0.7 for a metal's p."}, "notes": ["Our DFT code projects the states on free atoms' orbitals, made orthogonal by Löwdin's method, and our own script averages over energy, so counts and shares are approximate.", "A shell's centre is the mean energy of the middle 80% of its filled states, over all its element's atoms, and its marks are the means around their 10% and 90% points. Its count includes its share of the bonds, so a formally empty shell has one too.", "Energies are from the Fermi level, and states are counted down to −12 eV. A shell may have gaps between its marks, so its centre is a mean and needn't be a level. Weight in a distant band can pull a mark far out, and the centre too.", "Densities of states are of both spins, and are converged to about 5%, except beside narrow peaks and in dips. Those at the Fermi level are averaged over about 0.1 eV, so beside a steep edge they take in its tail.", "The rest of the states lies in shells that aren't named, such as most elements' outer s, or in no orbital, as between the atoms. Most metals' empty p shells aren't projected on, so their neighbours' counts and shares take in part of that weight.", "These states are calculated without spin–orbit coupling, which would split Ir 5d and Pt 5d.", "The remaining notes are on the crystal's structure and ground state.", "r²SCAN puts the magnetic metals Cr, Fe and Co too low in energy beside many of their compounds, so one that has been made can seem unstable, most of all where that element is among its competing phases.", "The magnetic orders were compared without spin–orbit coupling, which is strong on Ir, and can change which is lowest.", "r²SCAN can give a metal moments that are too large, or that the real one lacks, and can choose the wrong order."], "structure": {"cell": {"a": 5.665, "c": 6.721}, "sites": [["Fe", "2a", 0, 0, 0], ["Fe", "8f", 0.25, 0.25, 0.25], ["Ir", "2b", 0, 0, 0.5], ["Pt", "4c", 0, 0.5, 0]], "relaxed_in": "r²SCAN", "starting_structure": "a calculated one from the Alexandria database"}, "values": {"filled_shells": {"Fe 3d": {"electrons_per_atom": 6.6, "centre_eV": -3.32, "lower_mark_eV": -5.6, "upper_mark_eV": -1.0}, "Ir 5d": {"electrons_per_atom": 8.1, "centre_eV": -3.33, "lower_mark_eV": -6.0, "upper_mark_eV": -1.2}, "Pt 5d": {"electrons_per_atom": 9.0, "centre_eV": -4.12, "lower_mark_eV": -6.1, "upper_mark_eV": -1.7}}, "states_at_the_fermi_level_per_eV_per_atom": 0.76, "mean_states_per_eV_per_atom_in_ranges_from_the_fermi_level": {"−1.5 to 0 eV": 0.76, "−0.3 to 0 eV": 0.65, "0 to 0.3 eV": 0.75, "0 to 1.5 eV": 0.87}, "shares_at_the_fermi_level_percent": {"Fe 3d": 71, "Pt 5d": 10, "Ir 5d": 5, "the rest": 13}, "states_at_the_fermi_level_per_eV_per_atom_of_its_element": {"Fe 3d": 0.86, "Ir 5d": 0.33, "Pt 5d": 0.32}}, "ground_state": {"method": "r²SCAN", "program": "our DFT code", "energy_above_hull_meV_per_atom": 54, "magnetic_order": "ferromagnetic"}, "notes_on_the_results": {"notes": ["Within 1.5 eV of the Fermi level the density of states, per eV and atom and averaged over about 0.1 eV, is highest (1.13) at the upper end of that range. Within 1.5 eV of the Fermi level it is lowest (0.45) at −0.50 eV."]}, "run_times": {"this_property": ["Our DFT code, r²SCAN single point with density of states (8 atoms, 9×9×9 k-mesh, 16×16×16 k-mesh for the density of states, spin-polarised): 39 s on 16 vCPUs (AMD EPYC)."]}}